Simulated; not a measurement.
{"formula": "Sr3Mg7Pd4", "space_group": "C2/m", "property": "orbital make-up of the electronic states", "method": {"name": "r²SCAN, with Löwdin's projections of the states", "program": "our DFT code", "known_error": "In our tests on 61 crystals, our DFT code and VASP agreed within 0.05 eV on a centre and 1 point on a share nine times in ten, but another choice of orbitals often changes a share by 10 to 60% of itself, and typically moves a centre by 0.1 eV, or by 0.3 for an early metal's d and 0.7 for a metal's p."}, "notes": ["Our DFT code projects the states on free atoms' orbitals, made orthogonal by Löwdin's method, and our own script averages over energy, so counts and shares are approximate.", "A shell's centre is the mean energy of the middle 80% of its filled states, over all its element's atoms, and its marks are the means around their 10% and 90% points. Its count includes its share of the bonds, so a formally empty shell has one too.", "Energies are from the Fermi level, and states are counted down to −12 eV. A shell may have gaps between its marks, so its centre is a mean and needn't be a level. Weight in a distant band can pull a mark far out, and the centre too.", "Densities of states are of both spins, and are converged to about 5%, except beside narrow peaks and in dips. Those at the Fermi level are averaged over about 0.1 eV, so beside a steep edge they take in its tail.", "The empty d shell of Sr is projected on for the shares, and not for the counts.", "The d shell of Sr is wide enough to take in part of the neighbours' states, so its weight at the Fermi level can be too high."], "caution": "Some of these results are doubtful; see the notes after them.", "values": {"filled_shells": {"Pd 4d": {"electrons_per_atom": 9.7, "centre_eV": -3.02, "lower_mark_eV": -3.6, "upper_mark_eV": -2.5}}, "states_at_the_fermi_level_per_eV_per_atom": 0.45, "mean_states_per_eV_per_atom_in_ranges_from_the_fermi_level": {"−1.5 to 0 eV": 0.38, "−0.3 to 0 eV": 0.41, "0 to 0.3 eV": 0.5, "0 to 1.5 eV": 0.53}, "shares_at_the_fermi_level_percent": {"Sr 4d": 31, "Pd 4d": 7, "the rest": 62}, "states_at_the_fermi_level_per_eV_per_atom_of_its_element": {"Sr 4d": 0.64, "Pd 4d": 0.11}}, "structure": {"cell": {"a": 16.8, "b": 4.471, "c": 10.656, "beta": 124.79}, "sites": [["Sr", "2a", 0, 0, 0], ["Sr", "4i", 0.3064, 0, 0.2939], ["Mg", "2c", 0, 0, 0.5], ["Mg", "4i", 0.1671, 0, 0.4254], ["Mg", "4i", 0.3159, 0, 0.9836], ["Mg", "4i", 0.4891, 0, 0.7121], ["Pd", "4i", 0.107, 0, 0.8194], ["Pd", "4i", 0.3329, 0, 0.7224]], "relaxed_in": "r²SCAN", "starting_structure": "a calculated one from the Alexandria database"}, "ground_state": {"method": "r²SCAN", "program": "our DFT code", "energy_above_hull_meV_per_atom": 33, "magnetic_order": "none"}, "notes_on_the_results": {"notes": ["Within 1.5 eV of the Fermi level the density of states, per eV and atom and averaged over about 0.1 eV, is highest (0.65) at +1.10 eV. Within 1.5 eV of the Fermi level it is lowest (0.34) at −1.05 eV.", "The rest of the states lies in shells that aren't named, such as most elements' outer s, or in no orbital, as between the atoms. At the Fermi level it is so large that the named shells are a poor description. Most metals' empty p shells aren't projected on, so their neighbours' counts and shares take in part of that weight."]}, "run_times": {"this_property": ["Our DFT code, r²SCAN single point with density of states, 2 runs (14 atoms, 9×9×9 k-mesh, 16×16×16 k-mesh for the density of states): 13 min each on 16 vCPUs (AMD EPYC).", "Of these, the runs added for the analysis of the shells (methods run: r²SCAN) used 3.5 vCPU-hours.", "Of these, the runs added for the analysis of the Fermi level (methods run: r²SCAN) used 3.5 vCPU-hours.", "A calculation may also rest on runs that weren't added for it."]}}